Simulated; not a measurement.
{"material": "amorphous Nd₂O₃ on monolayer MoSe₂", "family": "amorphous insulators on monolayer channels", "design": {"channel": "MoSe2", "host": "Nd", "guest": null, "share": 0.4, "nitrogen": 0}, "what": "one periodic stack of amorphous Nd₂O₃ and monolayer MoSe₂, with two interfaces", "formula": "Mo12Nd44H8O70Se24", "method": "A stack is periodic, with one perfect trigonal prismatic sheet of 12 formula units between the two faces of a film of the insulator. The film was melted and quenched alone by the learned potential PET-MAD, with every mass set to 25 u, and four hydrogens on each face, which extra anions balance (two H₂O in an oxide). Restraints kept it within 21 Å, the anions apart, and each hydrogen on an anion near its face. That potential, with D3's dispersion, laid the sheet on the film and set the stack's height. Then r²SCAN+rVV10 relaxed its atoms for up to about eight steps at Γ, and r²SCAN at one other k-point lined up the sheet and the film's middle by the potentials at their atoms. The insulator's edges are medians over 6 cells of the glass alone, which PET-MAD quenched and r²SCAN relaxed. They are from PBE0 with 1/ε∞ of exact exchange, in one snapshot of PET-MAD's zero-point and 300 K vibrations. The sheet is cut from the 2H crystal, as r²SCAN+rVV10 relaxes that. Its edges are the free sheet's in HSE06, each moved as spin–orbit coupling moves r²SCAN's. The code is our DFT code, but for the crystal, the spin–orbit shifts and the glass's ε∞, which are VASP's.", "check_against_measurements": {"summary": "This method failed its check, against 20 barriers for holes by photoemission on MoS₂ and WS₂ of one or more layers. A change of insulator was 1.31 eV off (root mean square), where 0.5 was allowed and predicting no change gives 1.28. The values were 1.0 eV off, and the worst, one each of TiO₂ and ZnO, 2.5 eV. Three changes of channel on silica were 0.95 eV off, against 0.57. Six conduction edges by internal photoemission were from 0.4 eV too low to 1.4 eV too high. These figures are from before hydrogen was tethered to the anions in the melt. The channel's gap, which the barrier for electrons subtracts, is unchecked, as are the density, the permittivity and the bonds.", "properties": {}}, "known_limit": "Where our DFT code holds a lanthanide's 4f shell in the core, it uses pslibrary's PAW files with an added f projector. That projector was set by agreement with VASP, so a repeat in VASP isn't wholly independent.", "caveats": ["The barriers rest on the dipoles of the film's faces, which the potential and the assumed amount of hydrogen set, and the standard errors leave that out. The potential feels no long-range field, and nothing keeps a film unpolarised. So a stack's barriers are for the film's middle, between faces whose own can differ by 2 eV. An insulator that is grown on a sheet may meet it quite differently, and its screening of the sheet's gap isn't included.", "A stack has a gap if r²SCAN gives it over 0.3 eV at its one k-point. The others are averaged in, and the mean is unsound if they are the majority.", "The learned potential treated Nd as La. DFT has Nd with its 4f shell in the core, so the edges leave out any 4f levels.", "By our own rule, a cell is partly crystallised if its cations' strongest Bragg peak is over half a perfect crystal's. Glassy ones have 0.15 to 0.4 of it, and some lie between.", "The hybrid's gaps of these glasses can miss those of real films by about 2 eV either way. Silica's is 9.9 eV against a measured 8.9 (Afanas'ev and Stesmans, 2000).", "The quick quench leaves defects in some films, such as molecules of water, or silicon with under four anions."], "caution": "Some of these results are doubtful; see the notes after them.", "this_stack": {"electron_barrier_ev": 3.122, "hole_barrier_ev": 0.031, "r2scan_gap_at_one_k_point_ev": 0.765}, "mean_of_all_stacks": {"electron_barrier_ev": 3.216, "hole_barrier_ev": -0.063, "percent_with_a_gap": 87.5}, "partly_crystallised": false, "strongest_bragg_peak_of_the_cations": 0.448, "closest_pair_across_without_hydrogen": {"atoms": "Se–O", "angstrom": 2.98}, "hydrogens_on_no_anion": 0, "oxygens_with_two_or_more_hydrogens": 0, "quench_ps": 14.4, "structure_from_learned_potential": {"lattice_angstrom": [[11.46, 0.0, 0.0], [-5.73, 9.924, 0.0], [0.0, 0.0, 25.529]], "sites_fractional": [["Mo", 0.1583, 0.6847, 0.0594], ["Se", 0.8277, 0.3534, 0.9932], ["Se", 0.8259, 0.3493, 0.1232], ["Mo", 0.3267, 0.0172, 0.0585], ["Se", 0.9897, 0.6844, 0.9954], ["Se", 0.9914, 0.6842, 0.1247], ["Mo", 0.1593, 0.1842, 0.0589], ["Se", 0.8236, 0.8481, 0.9947], ["Se", 0.8255, 0.8519, 0.1248], ["Mo", 0.329, 0.5179, 0.0596], ["Se", 0.992, 0.1825, 0.9939], ["Se", 0.9906, 0.182, 0.1232], ["Mo", 0.4926, 0.8496, 0.0586], ["Se", 0.1605, 0.5164, 0.9958], ["Se", 0.159, 0.5167, 0.1225], ["Mo", 0.4907, 0.3499, 0.0591], ["Se", 0.1595, 0.0162, 0.9947], ["Se", 0.1589, 0.0171, 0.1233], ["Mo", 0.6567, 0.6856, 0.0605], ["Se", 0.3258, 0.3509, 0.9937], ["Se", 0.325, 0.3494, 0.1243], ["Mo", 0.8244, 0.0161, 0.0585], ["Se", 0.4924, 0.6832, 0.994], ["Se", 0.4911, 0.6853, 0.1254], ["Mo", 0.6621, 0.184, 0.0573], ["Se", 0.3242, 0.8492, 0.9938], ["Se", 0.3265, 0.8515, 0.1229], ["Mo", 0.8252, 0.5166, 0.0598], ["Se", 0.493, 0.1844, 0.9932], ["Se", 0.4974, 0.1843, 0.1214], ["Mo", 0.991, 0.8505, 0.0596], ["Se", 0.6575, 0.5194, 0.9969], ["Se", 0.6573, 0.5172, 0.1238], ["Mo", 0.9908, 0.3485, 0.0587], ["Se", 0.6588, 0.0155, 0.9924], ["Se", 0.6589, 0.0174, 0.1231], ["O", 0.7826, 0.1762, 0.3868], ["Nd", 0.7927, 0.3839, 0.3339], ["O", 0.4566, 0.4842, 0.4544], ["Nd", 0.1254, 0.4765, 0.2504], ["O", 0.8925, 0.3993, 0.5092], ["O", 0.3206, 0.28, 0.3215], ["O", 0.1169, 0.0274, 0.5592], ["O", 0.2775, 0.6145, 0.35], ["O", 0.4097, 0.9549, 0.3447], ["O", 0.1304, 0.2031, 0.7227], ["O", 0.8418, 0.7569, 0.4452], ["Nd", 0.5083, 0.5141, 0.5502], ["Nd", 0.9022, 0.1047, 0.7358], ["O", 0.0239, 0.254, 0.5621], ["O", 0.1737, 0.4218, 0.8596], ["O", 0.0611, 0.2482, 0.2492], ["Nd", 0.522, 0.857, 0.5576], ["O", 0.8764, 0.0377, 0.6457], ["Nd", 0.73, 0.7941, 0.655], ["O", 0.0027, 0.9584, 0.886], ["O", 0.5627, 0.2436, 0.3121], ["Nd", 0.5817, 0.9742, 0.4002], ["O", 0.9155, 0.9216, 0.2848], ["O", 0.0428, 0.1404, 0.3555], ["O", 0.3464, 0.8917, 0.8536], ["Nd", 0.0758, 0.5262, 0.7055], ["Nd", 0.1012, 0.1763, 0.864], ["O", 0.7059, 0.5126, 0.5221], ["O", 0.8864, 0.0796, 0.8259], ["O", 0.3433, 0.5053, 0.2593], ["Nd", 0.1879, 0.3635, 0.3601], ["O", 0.5733, 0.0146, 0.6321], ["Nd", 0.4269, 0.8559, 0.7006], ["O", 0.9183, 0.7617, 0.6465], ["O", 0.3129, 0.2161, 0.8393], ["Nd", 0.2749, 0.9014, 0.4771], ["O", 0.5575, 0.7447, 0.3901], ["Nd", 0.4805, 0.3994, 0.2599], ["O", 0.491, 0.3701, 0.7442], ["O", 0.8257, 0.8546, 0.7471], ["Nd", 0.9414, 0.6056, 0.4593], ["O", 0.4859, 0.1005, 0.4418], ["O", 0.4341, 0.2588, 0.5366], ["O", 0.3422, 0.9209, 0.5664], ["O", 0.6218, 0.5537, 0.6367], ["Nd", 0.4515, 0.1377, 0.6053], ["O", 0.8745, 0.6324, 0.3492], ["O", 0.3523, 0.8013, 0.2516], ["O", 0.1053, 0.6381, 0.7886], ["O", 0.8662, 0.2751, 0.7023], ["O", 0.2625, 0.0716, 0.6561], ["Nd", 0.5443, 0.0429, 0.8244], ["O", 0.9714, 0.053, 0.4672], ["Nd", 0.2927, 0.1315, 0.7463], ["Nd", 0.6398, 0.2899, 0.4897], ["Nd", 0.8924, 0.8735, 0.5239], ["Nd", 0.0081, 0.9336, 0.3901], ["O", 0.7225, 0.4636, 0.2454], ["Nd", 0.9826, 0.7627, 0.738], ["Nd", 0.8646, 0.6966, 0.2698], ["O", 0.1504, 0.3657, 0.4525], ["O", 0.3069, 0.3883, 0.6157], ["O", 0.6324, 0.958, 0.3015], ["Nd", 0.3808, 0.1398, 0.3701], ["O", 0.5179, 0.8607, 0.783], ["Nd", 0.9087, 0.2159, 0.4662], ["Nd", 0.4179, 0.5018, 0.6878], ["Nd", 0.1347, 0.0969, 0.2649], ["O", 0.1873, 0.7713, 0.6892], ["O", 0.7065, 0.0955, 0.5222], ["O", 0.8644, 0.52, 0.7358], ["O", 0.7145, 0.4168, 0.4154], ["O", 0.0405, 0.6291, 0.2631], ["O", 0.9883, 0.7314, 0.5375], ["Nd", 0.5251, 0.3965, 0.8343], ["O", 0.0966, 0.6235, 0.8892], ["O", 0.1111, 0.7972, 0.4133], ["O", 0.1331, 0.9453, 0.7865], ["O", 0.5007, 0.7287, 0.6564], ["Nd", 0.1334, 0.8376, 0.6101], ["Nd", 0.8016, 0.1827, 0.6054], ["O", 0.1754, 0.9691, 0.3239], ["Nd", 0.8186, 0.5425, 0.5982], ["Nd", 0.3512, 0.6216, 0.4444], ["O", 0.0352, 0.553, 0.6178], ["O", 0.2947, 0.5861, 0.7362], ["O", 0.1636, 0.6437, 0.4819], ["Nd", 0.8013, 0.8405, 0.8377], ["O", 0.4819, 0.0825, 0.7429], ["O", 0.3752, 0.6182, 0.5383], ["O", 0.6192, 0.5979, 0.3048], ["Nd", 0.1295, 0.8545, 0.8663], ["Nd", 0.8652, 0.1177, 0.3037], ["O", 0.0015, 0.3787, 0.3265], ["O", 0.9043, 0.7064, 0.8284], ["O", 0.6691, 0.3, 0.811], ["Nd", 0.4894, 0.7131, 0.3013], ["Nd", 0.6756, 0.314, 0.7184], ["O", 0.2184, 0.0716, 0.438], ["Nd", 0.894, 0.4956, 0.8318], ["Nd", 0.1842, 0.7625, 0.3308], ["Nd", 0.1206, 0.17, 0.6268], ["O", 0.3604, 0.1476, 0.2299], ["Nd", 0.1295, 0.495, 0.5488], ["Nd", 0.5168, 0.0523, 0.2625], ["O", 0.4458, 0.8464, 0.4701], ["O", 0.5603, 0.6284, 0.8553], ["O", 0.7603, 0.2237, 0.2496], ["Nd", 0.652, 0.595, 0.4009], ["Nd", 0.3008, 0.6637, 0.8226], ["O", 0.7219, 0.4747, 0.8893], ["O", 0.6824, 0.3067, 0.6199], ["O", 0.6805, 0.7815, 0.5622], ["Nd", 0.2124, 0.2092, 0.4963], ["H", 0.3142, 0.7791, 0.217], ["H", 0.7456, 0.4143, 0.2211], ["H", 0.3474, 0.1278, 0.193], ["H", 0.7977, 0.248, 0.215], ["H", 0.749, 0.5552, 0.9094], ["H", 0.0997, 0.6098, 0.9262], ["H", 0.1417, 0.4486, 0.8898], ["H", 0.5376, 0.6274, 0.8918]]}, "structure_after_r2scan": {"lattice_angstrom": [[11.46, 0.0, 0.0], [-5.73, 9.924, 0.0], [0.0, 0.0, 25.529]], "sites_fractional": [["Mo", 0.1842, 0.7513, 0.0656], ["Se", 0.85, 0.4172, 0.9995], ["Se", 0.8513, 0.4165, 0.1294], ["Mo", 0.3514, 0.0849, 0.0647], ["Se", 0.0182, 0.7514, 0.9998], ["Se", 0.0165, 0.7516, 0.1304], ["Mo", 0.184, 0.2519, 0.064], ["Se", 0.8499, 0.9166, 0.9987], ["Se", 0.8517, 0.9193, 0.1303], ["Mo", 0.3524, 0.5832, 0.0653], ["Se", 0.0173, 0.2508, 0.9985], ["Se", 0.0173, 0.2504, 0.1294], ["Mo", 0.5162, 0.9162, 0.0646], ["Se", 0.187, 0.5855, 0.0005], ["Se", 0.1845, 0.5825, 0.1302], ["Mo", 0.5178, 0.4179, 0.0643], ["Se", 0.1839, 0.084, 0.9992], ["Se", 0.1814, 0.0843, 0.1289], ["Mo", 0.6849, 0.7527, 0.0654], ["Se", 0.3519, 0.4181, 0.999], ["Se", 0.3506, 0.4156, 0.1301], ["Mo", 0.8511, 0.0837, 0.064], ["Se", 0.5177, 0.7501, 0.9998], ["Se", 0.5176, 0.7509, 0.1306], ["Mo", 0.6843, 0.2503, 0.0639], ["Se", 0.3496, 0.9172, 0.9997], ["Se", 0.3515, 0.9184, 0.1302], ["Mo", 0.8513, 0.5846, 0.0649], ["Se", 0.5173, 0.2509, 0.999], ["Se", 0.5208, 0.2531, 0.1289], ["Mo", 0.0155, 0.917, 0.0641], ["Se", 0.685, 0.5867, 0.0004], ["Se", 0.6843, 0.585, 0.1302], ["Mo", 0.0177, 0.4167, 0.0642], ["Se", 0.683, 0.0824, 0.999], ["Se", 0.6835, 0.0831, 0.1291], ["O", 0.7859, 0.1574, 0.3882], ["Nd", 0.7931, 0.3503, 0.3409], ["O", 0.432, 0.4521, 0.4531], ["Nd", 0.1483, 0.4557, 0.2578], ["O", 0.887, 0.3859, 0.5053], ["O", 0.325, 0.2621, 0.3291], ["O", 0.0903, 0.0015, 0.5572], ["O", 0.2729, 0.5733, 0.3466], ["O", 0.4126, 0.9237, 0.3505], ["O", 0.1138, 0.1869, 0.7162], ["O", 0.8409, 0.7349, 0.4373], ["Nd", 0.4838, 0.4728, 0.5477], ["Nd", 0.8932, 0.0965, 0.7328], ["O", 0.0027, 0.2345, 0.5611], ["O", 0.2287, 0.3912, 0.8494], ["O", 0.0538, 0.2189, 0.2431], ["Nd", 0.5121, 0.8351, 0.5586], ["O", 0.8628, 0.0299, 0.6459], ["Nd", 0.7229, 0.7861, 0.6498], ["O", 0.0002, 0.9239, 0.888], ["O", 0.5651, 0.2168, 0.3165], ["Nd", 0.5841, 0.9532, 0.4036], ["O", 0.9336, 0.8853, 0.2851], ["O", 0.0501, 0.1149, 0.35], ["O", 0.318, 0.8532, 0.8552], ["Nd", 0.0574, 0.5188, 0.7031], ["Nd", 0.1119, 0.1201, 0.8474], ["O", 0.6897, 0.5002, 0.5183], ["O", 0.9008, 0.0603, 0.821], ["O", 0.3666, 0.488, 0.2556], ["Nd", 0.188, 0.3342, 0.3707], ["O", 0.5631, 0.9992, 0.6283], ["Nd", 0.405, 0.84, 0.6918], ["O", 0.9018, 0.7425, 0.6436], ["O", 0.3398, 0.169, 0.8289], ["Nd", 0.2826, 0.8882, 0.4768], ["O", 0.5476, 0.7211, 0.3949], ["Nd", 0.4923, 0.3774, 0.2707], ["O", 0.4621, 0.3595, 0.735], ["O", 0.8129, 0.8446, 0.7405], ["Nd", 0.9416, 0.5901, 0.4547], ["O", 0.4878, 0.0821, 0.443], ["O", 0.4234, 0.2345, 0.5356], ["O", 0.3276, 0.8995, 0.5669], ["O", 0.6054, 0.542, 0.63], ["Nd", 0.4394, 0.1138, 0.605], ["O", 0.9258, 0.5948, 0.3503], ["O", 0.3635, 0.7818, 0.2538], ["O", 0.0899, 0.6306, 0.7897], ["O", 0.8507, 0.2663, 0.7034], ["O", 0.24, 0.0507, 0.6483], ["Nd", 0.4768, 0.0404, 0.8119], ["O", 0.9652, 0.0315, 0.4628], ["Nd", 0.2771, 0.1241, 0.7333], ["Nd", 0.6369, 0.2737, 0.4902], ["Nd", 0.8816, 0.8467, 0.5166], ["Nd", 0.0174, 0.9149, 0.3895], ["O", 0.7301, 0.4443, 0.2494], ["Nd", 0.9716, 0.7566, 0.7321], ["Nd", 0.8907, 0.6658, 0.2751], ["O", 0.1391, 0.3399, 0.4581], ["O", 0.2888, 0.3613, 0.6104], ["O", 0.6408, 0.9325, 0.3058], ["Nd", 0.3788, 0.1091, 0.3713], ["O", 0.4798, 0.858, 0.775], ["Nd", 0.8986, 0.1928, 0.4708], ["Nd", 0.4044, 0.4938, 0.6779], ["Nd", 0.142, 0.0791, 0.2706], ["O", 0.1647, 0.7604, 0.6865], ["O", 0.697, 0.0932, 0.5214], ["O", 0.8505, 0.5145, 0.73], ["O", 0.7128, 0.4025, 0.4157], ["O", 0.0786, 0.6292, 0.2572], ["O", 0.9755, 0.7087, 0.5348], ["Nd", 0.4932, 0.3872, 0.8236], ["O", 0.0215, 0.5758, 0.8923], ["O", 0.1182, 0.7861, 0.4156], ["O", 0.1149, 0.9495, 0.7854], ["O", 0.4943, 0.7222, 0.651], ["Nd", 0.1167, 0.8257, 0.605], ["Nd", 0.7868, 0.1684, 0.605], ["O", 0.1873, 0.9445, 0.3253], ["Nd", 0.8064, 0.5316, 0.594], ["Nd", 0.3468, 0.6043, 0.4472], ["O", 0.0188, 0.5287, 0.615], ["O", 0.2804, 0.5813, 0.727], ["O", 0.16, 0.6223, 0.4782], ["Nd", 0.7925, 0.8279, 0.8294], ["O", 0.4568, 0.0772, 0.7247], ["O", 0.3665, 0.5955, 0.5388], ["O", 0.6253, 0.5733, 0.3163], ["Nd", 0.1, 0.8021, 0.8584], ["Nd", 0.8723, 0.1045, 0.3056], ["O", 0.0066, 0.3455, 0.3274], ["O", 0.8777, 0.6886, 0.8185], ["O", 0.642, 0.2899, 0.8035], ["Nd", 0.4953, 0.6888, 0.3067], ["Nd", 0.666, 0.3066, 0.7114], ["O", 0.2196, 0.0549, 0.4379], ["Nd", 0.8544, 0.4825, 0.8242], ["Nd", 0.1878, 0.7354, 0.3365], ["Nd", 0.0976, 0.1484, 0.6226], ["O", 0.3678, 0.1307, 0.2351], ["Nd", 0.1148, 0.4737, 0.5462], ["Nd", 0.5186, 0.0217, 0.2706], ["O", 0.4458, 0.8274, 0.472], ["O", 0.5485, 0.6431, 0.8425], ["O", 0.7556, 0.2019, 0.253], ["Nd", 0.6366, 0.5664, 0.4083], ["Nd", 0.308, 0.6598, 0.8127], ["O", 0.677, 0.4659, 0.8822], ["O", 0.6704, 0.295, 0.6169], ["O", 0.6919, 0.7993, 0.5602], ["Nd", 0.1973, 0.1797, 0.4961], ["H", 0.2735, 0.7424, 0.2375], ["H", 0.7391, 0.3728, 0.2333], ["H", 0.3534, 0.1011, 0.1991], ["H", 0.8127, 0.2216, 0.2227], ["H", 0.6963, 0.5452, 0.902], ["H", 0.0128, 0.5471, 0.928], ["H", 0.1807, 0.4105, 0.8766], ["H", 0.5416, 0.6296, 0.8803]]}, "definitions": "The barrier for holes is the channel's valence edge less the insulator's, and that for electrons is the insulator's conduction edge less the channel's. By our own rule, the glass's valence edge passes over one filled level for every 20 anions, which in oxides usually puts it 0.2 to 0.7 eV under the highest, and with nitrogen can put it further. Its conduction edge passes over up to as many empty levels that are spread over fewer than ten atoms.", "notes_on_the_results": {"caveats": ["Half or more of this design's stacks partly crystallised, so its mean barriers aren't those of a wholly amorphous insulator."]}, "run_times": ["r²SCAN and HSE06 on the channel in our DFT code, 2 runs (3 to 12 atoms): 10 to 58 s each on 16 vCPUs (AMD EPYC).", "melt, quench and vibrations of the glass with PET-MAD, 6 runs (95 atoms): 1,860 to 2,078 s each on 4 vCPUs (AMD EPYC).", "r²SCAN relaxation of the glass in our DFT code, 6 runs (95 atoms): 143 to 691 s each on 16 vCPUs (AMD EPYC, Intel Xeon).", "levels of the glass in our DFT code, once with HSE06 and twice with dielectric-dependent PBE0, 6 runs (95 atoms): 255 to 420 s each on 16 vCPUs (AMD EPYC, Intel Xeon).", "melt and quench of the film with PET-MAD, 16 runs (122 atoms): 848 to 1,740 s each on 4 vCPUs (AMD EPYC, Intel Xeon).", "relaxation of the sheet on the film with PET-MAD and D3, 16 runs (158 atoms): 372 to 625 s each on 4 vCPUs (AMD EPYC).", "r²SCAN+rVV10 relaxation of the stack in our DFT code, 16 runs (158 atoms): 96 to 203 s each on 16 vCPUs (AMD EPYC, Intel Xeon)."]}